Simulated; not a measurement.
{"formula": "Al5C3N", "space_group": "P6_3mc", "property": "point defect", "of": {"defect": "O on N's site"}, "method": {"name": "HSE06 supercell at one k-point, with the atoms held where r²SCAN left them after a search in PBEsol, and corrected for its size", "program": "VASP 6.6.1, with our DFT code for the band gap and the permittivities, and pydefect 0.10.1 for the correction", "known_error": "Twenty donors' levels were 0.13 eV from measured ones on average, but the eight deeper than 0.1 eV were 0.3 off and the worst 1.2."}, "notes": ["Charges from +1 to −1 were calculated, in a supercell of 126 atoms whose images lie 8.7 Å apart. There, at one mean-value k-point, away from Γ, VASP relaxed ten defect structures with PBEsol, and then, with r²SCAN, the best at each charge that the defect held. A relaxation stops, often at its first step in the second functional, once it is predicted to gain under 4 meV more in the first or 8 meV in the second, and that gain is counted. One that runs out of steps may have up to 50 meV left. The size correction (after Kumagai and Oba) uses a static permittivity of 13.8 to 14.4 by axis.", "Only the nearest neighbours are listed, so longer bonds may be left out.", "A shallow level's depth isn't the hybrid's own, since the model takes its mass and permittivity from the study in r²SCAN.", "The remaining notes are on the crystal's structure and ground state.", "A real form can lie above another if it is made at high pressure or temperature. DFT can also misrank two forms, as r²SCAN puts rutile above anatase, and hcp Co above bcc.", "The gap in r²SCAN is typically 20 to 30% too narrow, by our tests."], "caution": "The crystal's structure or ground state is in some doubt; see the notes after the results.", "structure": {"cell": {"a": 3.289, "c": 21.682}, "sites": [["Al", "2a", 0, 0, 0], ["Al", "2a", 0, 0, 0.1883], ["Al", "2b", "1/3", "2/3", 0.0846], ["Al", "2b", "1/3", "2/3", 0.3028], ["Al", "2b", "1/3", "2/3", 0.8946], ["C", "2a", 0, 0, 0.0985], ["C", "2a", 0, 0, 0.3455], ["C", "2b", "1/3", "2/3", 0.9817], ["N", "2b", "1/3", "2/3", 0.218]], "relaxed_in": "r²SCAN", "starting_structure": "a measured one from the Crystallography Open Database"}, "values": {"host_band_gap_eV": 1.63, "stable_charges": [1, 0], "transition_levels": [{"charges": "+1/0", "above_valence_band_eV": 1.6, "below_conduction_band_eV": 0.03, "kind": "shallow donor"}]}, "ground_state": {"method": "r²SCAN", "program": "our DFT code", "energy_above_hull_meV_per_atom": 55, "magnetic_order": "none"}, "notes_on_the_results": {"notes": ["VASP then ran HSE06 on two of the defect's structures and on the perfect cell, with the atoms held. Those are the states that were stable in r²SCAN or might become so, and the hybrid hasn't tested any other charge. The valence-band top is the perfect cell's highest level, moved by r²SCAN's step from its k-point to the true top, and the gap of 1.6 eV is HSE06's by our DFT code.", "As the Fermi level rises through the gap, the defect's charge goes from +1 to 0. (+1/0) is shallow: no deeper state of its electron was found, and a hydrogen-like model with a calculated band mass of 0.36 free-electron masses binds it by roughly 0.025 eV. No negative state was found to be stable in the gap.", "Counting from the valence-band top, the study from r²SCAN's energies, in the same gap, has (+1/0) shallow, about 0.025 eV from the conduction-band bottom by a hydrogen-like model.", "At a charge of +1, it has 4 Al at 1.83 to 2.18 Å, where N had 4 Al at 1.84 to 2.01 Å.", "The remaining notes are on the crystal's structure and ground state.", "Another structure of this formula, one from the Materials Project in space group P6_3/mmc, lies 9 meV per atom below the crystal."]}, "run_times": {"this_property": ["Our DFT code, r²SCAN single point (18 atoms, 98 k-points): 10 s on 4 vCPUs (AMD EPYC).", "Our DFT code, HSE06 single point (18 atoms, 128 k-points): 36 s on 16 vCPUs (AMD EPYC).", "Our DFT code, r²SCAN single point with band energies (18 atoms, 162 k-points, bands at 4 k-points): 32 s on 4 vCPUs (Intel Xeon).", "Our DFT code, r²SCAN DFPT Γ-point phonons, permittivity and Born charges with their ground state (18 atoms, 128 k-points, further k-points of its own for the field's response): 39 s on 16 vCPUs (AMD EPYC).", "pydefect, finite-size charge corrections, 11 runs: 2 to 4 s each on 4 vCPUs (AMD EPYC), summing to 27 s.", "Its runs, timed or not, include those on the perfect crystal, and the semilocal search for the defect's structures."]}}